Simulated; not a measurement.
{"series": "A free film of polar orthorhombic (Pca2₁) HfO2 with (010) faces, 6 layers of cations thick, at its crystal's own lattice, with n × (O replaced by 2 F) on each face of the cell", "what_changes": "the number n", "about": "These values are gathered from the members' own records, and the series may have further members that aren't given here. A pair of members is compared in the methods that have both. The methods disagree on it if two put it in opposite orders, each by more than any stated margin, and it's otherwise too close to tell if one is within that margin. Signs are counted likewise. A percentage is null where the mean size is within the margin. Agreement between methods doesn't show that they're right.", "quantities": [{"quantity": "the mean surface energy of its two faces, against free HF and H2O at 0 K, in J/m²", "methods_and_checks": ["Single points, in VASP unless another code is named, on r²SCAN+rVV10 structures that the learned potential PET-MAD searched, at 0 K with static nuclei. One-shot HSE06 is HSE06's energy and levels on r²SCAN+rVV10's orbitals, without self-consistency. It hasn't been checked against measurements. A search with twice the effort, from another seed, found a lower form, by over 0.02 J/m², in 3 of 34 films with an ending or moved ions that keep their phase. The largest gain was 0.09 J/m², or 8% of their mean surface energy. The records give the forms so found, but a film with no such start may have missed as much."], "members": [{"member": "n = 1", "note": "The bare film that its change counts from is only metastable, 0.44 J/m² over one that has left the phase, in r²SCAN+rVV10.", "r²SCAN+rVV10": 0.634, "r²SCAN": 0.423, "PBEsol": 0.436, "LDA": 0.51, "one-shot HSE06": 0.404, "HSE06": 0.399}, {"member": "n = 2", "note": "It lies on another cut of the crystal than the one that breaks the fewest bonds, on which it ended higher or left its phase. Like films may lie on either cut, and a difference between them can be mainly due to that. The bare film that its change counts from lies on another cut of the crystal, so that change includes rearranging the film from one cut to the other. The bare film that its change counts from is only metastable, 0.44 J/m² over one that has left the phase, in r²SCAN+rVV10.", "r²SCAN+rVV10": -1.321, "r²SCAN": -1.474, "PBEsol": -1.219, "LDA": -1.381, "one-shot HSE06": -1.316, "HSE06": -1.318}], "agreement": {"margin": 0.02, "all methods": {"on_each_member's_sign": {"agree": 2, "disagree": 0}, "on_each_pair's_order": {"agree": 1, "disagree": 0}}, "r²SCAN against r²SCAN+rVV10": {"on_each_member's_sign": {"agree": 2, "disagree": 0}, "on_each_pair's_order": {"agree": 1, "disagree": 0}, "mean_difference": -0.182, "mean_absolute_difference_as_percent_of_the_mean_size": 18.6, "mean_absolute_difference_in_changes_between_members_as_percent_of_their_mean_size": 3.0}, "PBEsol against r²SCAN+rVV10": {"on_each_member's_sign": {"agree": 2, "disagree": 0}, "on_each_pair's_order": {"agree": 1, "disagree": 0}, "mean_difference": -0.048, "mean_absolute_difference_as_percent_of_the_mean_size": 15.3, "mean_absolute_difference_in_changes_between_members_as_percent_of_their_mean_size": 15.3}, "LDA against r²SCAN+rVV10": {"on_each_member's_sign": {"agree": 2, "disagree": 0}, "on_each_pair's_order": {"agree": 1, "disagree": 0}, "mean_difference": -0.092, "mean_absolute_difference_as_percent_of_the_mean_size": 9.4, "mean_absolute_difference_in_changes_between_members_as_percent_of_their_mean_size": 3.3}, "one-shot HSE06 against r²SCAN+rVV10": {"on_each_member's_sign": {"agree": 2, "disagree": 0}, "on_each_pair's_order": {"agree": 1, "disagree": 0}, "mean_difference": -0.113, "mean_absolute_difference_as_percent_of_the_mean_size": 12.0, "mean_absolute_difference_in_changes_between_members_as_percent_of_their_mean_size": 12.0}, "HSE06 against r²SCAN+rVV10": {"on_each_member's_sign": {"agree": 2, "disagree": 0}, "on_each_pair's_order": {"agree": 1, "disagree": 0}, "mean_difference": -0.116, "mean_absolute_difference_as_percent_of_the_mean_size": 12.2, "mean_absolute_difference_in_changes_between_members_as_percent_of_their_mean_size": 12.2}}}, {"quantity": "the film's energy over the compound's usual crystal, against free HF and H2O at 0 K, in meV per cation", "methods_and_checks": ["Single points, in VASP unless another code is named, on r²SCAN+rVV10 structures that the learned potential PET-MAD searched, at 0 K with static nuclei. One-shot HSE06 is HSE06's energy and levels on r²SCAN+rVV10's orbitals, without self-consistency. It hasn't been checked against measurements. A search with twice the effort, from another seed, found a lower form, by over 0.02 J/m², in 3 of 34 films with an ending or moved ions that keep their phase. The largest gain was 0.09 J/m², or 8% of their mean surface energy. The records give the forms so found, but a film with no such start may have missed as much."], "members": [{"member": "n = 1", "note": "The bare film that its change counts from is only metastable, 0.44 J/m² over one that has left the phase, in r²SCAN+rVV10.", "r²SCAN+rVV10": 218.3, "r²SCAN": 177.5, "PBEsol": 179.3, "LDA": 188.1, "one-shot HSE06": 182.6, "HSE06": 181.6}, {"member": "n = 2", "note": "It lies on another cut of the crystal than the one that breaks the fewest bonds, on which it ended higher or left its phase. Like films may lie on either cut, and a difference between them can be mainly due to that. The bare film that its change counts from lies on another cut of the crystal, so that change includes rearranging the film from one cut to the other. The bare film that its change counts from is only metastable, 0.44 J/m² over one that has left the phase, in r²SCAN+rVV10.", "r²SCAN+rVV10": -317.0, "r²SCAN": -342.0, "PBEsol": -273.9, "LDA": -329.6, "one-shot HSE06": -288.4, "HSE06": -288.5}], "agreement": {"margin": 3.0, "all methods": {"on_each_member's_sign": {"agree": 2, "disagree": 0}, "on_each_pair's_order": {"agree": 1, "disagree": 0}}, "r²SCAN against r²SCAN+rVV10": {"on_each_member's_sign": {"agree": 2, "disagree": 0}, "on_each_pair's_order": {"agree": 1, "disagree": 0}, "mean_difference": -32.9, "mean_absolute_difference_as_percent_of_the_mean_size": 12.3, "mean_absolute_difference_in_changes_between_members_as_percent_of_their_mean_size": 3.0}, "PBEsol against r²SCAN+rVV10": {"on_each_member's_sign": {"agree": 2, "disagree": 0}, "on_each_pair's_order": {"agree": 1, "disagree": 0}, "mean_difference": 2.05, "mean_absolute_difference_as_percent_of_the_mean_size": 15.3, "mean_absolute_difference_in_changes_between_members_as_percent_of_their_mean_size": 15.3}, "LDA against r²SCAN+rVV10": {"on_each_member's_sign": {"agree": 2, "disagree": 0}, "on_each_pair's_order": {"agree": 1, "disagree": 0}, "mean_difference": -21.4, "mean_absolute_difference_as_percent_of_the_mean_size": 8.0, "mean_absolute_difference_in_changes_between_members_as_percent_of_their_mean_size": 3.3}, "one-shot HSE06 against r²SCAN+rVV10": {"on_each_member's_sign": {"agree": 2, "disagree": 0}, "on_each_pair's_order": {"agree": 1, "disagree": 0}, "mean_difference": -3.55, "mean_absolute_difference_as_percent_of_the_mean_size": 12.0, "mean_absolute_difference_in_changes_between_members_as_percent_of_their_mean_size": 12.0}, "HSE06 against r²SCAN+rVV10": {"on_each_member's_sign": {"agree": 2, "disagree": 0}, "on_each_pair's_order": {"agree": 1, "disagree": 0}, "mean_difference": -4.1, "mean_absolute_difference_as_percent_of_the_mean_size": 12.2, "mean_absolute_difference_in_changes_between_members_as_percent_of_their_mean_size": 12.2}}}, {"quantity": "the film's gap, in eV", "methods_and_checks": ["Single points, in VASP unless another code is named, on r²SCAN+rVV10 structures that the learned potential PET-MAD searched, at 0 K with static nuclei. One-shot HSE06 is HSE06's energy and levels on r²SCAN+rVV10's orbitals, without self-consistency. The crystals' ionisation energies in HSE06, one-shot or self-consistent, against 9 from photoemission on oxides and GaN: 7% off on average (our mark is 10%), and 3 are too large in size; the changes between them are 71% off (mark 50%), and 24 of 27 go the right way. This missed our marks. A search with twice the effort, from another seed, found a lower form, by over 0.02 J/m², in 3 of 34 films with an ending or moved ions that keep their phase. The largest gain was 0.09 J/m², or 8% of their mean surface energy. The records give the forms so found, but a film with no such start may have missed as much. One-shot gaps are wider than self-consistent ones by 10% in TiO2, 32% in CeO2, and within 5% of them in our other compounds that had both."], "members": [{"member": "n = 1", "note": "The bare film that its change counts from is only metastable, 0.44 J/m² over one that has left the phase, in r²SCAN+rVV10.", "r²SCAN+rVV10": 4.91, "one-shot HSE06": 6.18, "HSE06": 6.06}, {"member": "n = 2", "note": "It lies on another cut of the crystal than the one that breaks the fewest bonds, on which it ended higher or left its phase. Like films may lie on either cut, and a difference between them can be mainly due to that. The bare film that its change counts from lies on another cut of the crystal, so that change includes rearranging the film from one cut to the other. The bare film that its change counts from is only metastable, 0.44 J/m² over one that has left the phase, in r²SCAN+rVV10.", "r²SCAN+rVV10": 5.07, "one-shot HSE06": 6.35, "HSE06": 6.25}], "agreement": {"margin": 0.05, "all methods": {"on_each_member's_sign": {"agree": 2, "disagree": 0}, "on_each_pair's_order": {"agree": 1, "disagree": 0}}, "one-shot HSE06 against r²SCAN+rVV10": {"on_each_member's_sign": {"agree": 2, "disagree": 0}, "on_each_pair's_order": {"agree": 1, "disagree": 0}, "mean_difference": 1.27, "mean_absolute_difference_as_percent_of_the_mean_size": 25.6, "mean_absolute_difference_in_changes_between_members_as_percent_of_their_mean_size": 6.2}, "HSE06 against r²SCAN+rVV10": {"on_each_member's_sign": {"agree": 2, "disagree": 0}, "on_each_pair's_order": {"agree": 1, "disagree": 0}, "mean_difference": 1.16, "mean_absolute_difference_as_percent_of_the_mean_size": 23.3, "mean_absolute_difference_in_changes_between_members_as_percent_of_their_mean_size": 18.8}}}, {"quantity": "the crystal's ionisation energy through the film's faces, as their mean, in eV", "methods_and_checks": ["Single points, in VASP unless another code is named, on r²SCAN+rVV10 structures that the learned potential PET-MAD searched, at 0 K with static nuclei. One-shot HSE06 is HSE06's energy and levels on r²SCAN+rVV10's orbitals, without self-consistency. The crystals' ionisation energies in HSE06, one-shot or self-consistent, against 9 from photoemission on oxides and GaN: 7% off on average (our mark is 10%), and 3 are too large in size; the changes between them are 71% off (mark 50%), and 24 of 27 go the right way. This missed our marks. A search with twice the effort, from another seed, found a lower form, by over 0.02 J/m², in 3 of 34 films with an ending or moved ions that keep their phase. The largest gain was 0.09 J/m², or 8% of their mean surface energy. The records give the forms so found, but a film with no such start may have missed as much. One-shot gaps are wider than self-consistent ones by 10% in TiO2, 32% in CeO2, and within 5% of them in our other compounds that had both."], "members": [{"member": "n = 1", "note": "The bare film that its change counts from is only metastable, 0.44 J/m² over one that has left the phase, in r²SCAN+rVV10.", "r²SCAN+rVV10": 9.09, "one-shot HSE06": 9.84, "HSE06": 9.93}, {"member": "n = 2", "note": "It lies on another cut of the crystal than the one that breaks the fewest bonds, on which it ended higher or left its phase. Like films may lie on either cut, and a difference between them can be mainly due to that. The bare film that its change counts from lies on another cut of the crystal, so that change includes rearranging the film from one cut to the other. The bare film that its change counts from is only metastable, 0.44 J/m² over one that has left the phase, in r²SCAN+rVV10.", "r²SCAN+rVV10": 8.05, "one-shot HSE06": 8.8, "HSE06": 8.86}], "agreement": {"margin": 0.05, "all methods": {"on_each_member's_sign": {"agree": 2, "disagree": 0}, "on_each_pair's_order": {"agree": 1, "disagree": 0}}, "one-shot HSE06 against r²SCAN+rVV10": {"on_each_member's_sign": {"agree": 2, "disagree": 0}, "on_each_pair's_order": {"agree": 1, "disagree": 0}, "mean_difference": 0.75, "mean_absolute_difference_as_percent_of_the_mean_size": 8.8, "mean_absolute_difference_in_changes_between_members_as_percent_of_their_mean_size": 0.0}, "HSE06 against r²SCAN+rVV10": {"on_each_member's_sign": {"agree": 2, "disagree": 0}, "on_each_pair's_order": {"agree": 1, "disagree": 0}, "mean_difference": 0.825, "mean_absolute_difference_as_percent_of_the_mean_size": 9.6, "mean_absolute_difference_in_changes_between_members_as_percent_of_their_mean_size": 2.9}}}, {"quantity": "the energy of the change from the bare film, against free HF and H2O at 0 K, in eV for each (O replaced by 2 F)", "methods_and_checks": ["Single points, in VASP unless another code is named, on r²SCAN+rVV10 structures that the learned potential PET-MAD searched, at 0 K with static nuclei. One-shot HSE06 is HSE06's energy and levels on r²SCAN+rVV10's orbitals, without self-consistency. It hasn't been checked against measurements. A search with twice the effort, from another seed, found a lower form, by over 0.02 J/m², in 3 of 34 films with an ending or moved ions that keep their phase. The largest gain was 0.09 J/m², or 8% of their mean surface energy. The records give the forms so found, but a film with no such start may have missed as much."], "members": [{"member": "n = 1", "note": "The bare film that its change counts from is only metastable, 0.44 J/m² over one that has left the phase, in r²SCAN+rVV10.", "r²SCAN+rVV10": -2.786, "r²SCAN": -2.723, "PBEsol": -2.431, "LDA": -2.664, "one-shot HSE06": -2.513, "HSE06": -2.513}, {"member": "n = 2", "note": "It lies on another cut of the crystal than the one that breaks the fewest bonds, on which it ended higher or left its phase. Like films may lie on either cut, and a difference between them can be mainly due to that. The bare film that its change counts from lies on another cut of the crystal, so that change includes rearranging the film from one cut to the other. The bare film that its change counts from is only metastable, 0.44 J/m² over one that has left the phase, in r²SCAN+rVV10.", "r²SCAN+rVV10": -2.999, "r²SCAN": -2.92, "PBEsol": -2.575, "LDA": -2.885, "one-shot HSE06": -2.669, "HSE06": -2.667}], "agreement": {"margin": 0.03, "all methods": {"on_each_member's_sign": {"agree": 2, "disagree": 0}, "on_each_pair's_order": {"agree": 1, "disagree": 0}}, "r²SCAN against r²SCAN+rVV10": {"on_each_member's_sign": {"agree": 2, "disagree": 0}, "on_each_pair's_order": {"agree": 1, "disagree": 0}, "mean_difference": 0.071, "mean_absolute_difference_as_percent_of_the_mean_size": 2.5, "mean_absolute_difference_in_changes_between_members_as_percent_of_their_mean_size": 7.5}, "PBEsol against r²SCAN+rVV10": {"on_each_member's_sign": {"agree": 2, "disagree": 0}, "on_each_pair's_order": {"agree": 1, "disagree": 0}, "mean_difference": 0.389, "mean_absolute_difference_as_percent_of_the_mean_size": 13.5, "mean_absolute_difference_in_changes_between_members_as_percent_of_their_mean_size": 32.4}, "LDA against r²SCAN+rVV10": {"on_each_member's_sign": {"agree": 2, "disagree": 0}, "on_each_pair's_order": {"agree": 1, "disagree": 0}, "mean_difference": 0.118, "mean_absolute_difference_as_percent_of_the_mean_size": 4.1, "mean_absolute_difference_in_changes_between_members_as_percent_of_their_mean_size": 3.8}, "one-shot HSE06 against r²SCAN+rVV10": {"on_each_member's_sign": {"agree": 2, "disagree": 0}, "on_each_pair's_order": {"agree": 1, "disagree": 0}, "mean_difference": 0.302, "mean_absolute_difference_as_percent_of_the_mean_size": 10.4, "mean_absolute_difference_in_changes_between_members_as_percent_of_their_mean_size": 26.8}, "HSE06 against r²SCAN+rVV10": {"on_each_member's_sign": {"agree": 2, "disagree": 0}, "on_each_pair's_order": {"agree": 1, "disagree": 0}, "mean_difference": 0.303, "mean_absolute_difference_as_percent_of_the_mean_size": 10.5, "mean_absolute_difference_in_changes_between_members_as_percent_of_their_mean_size": 27.7}}}, {"quantity": "the mean surface stress, in N/m", "methods_and_checks": ["Single points, in VASP unless another code is named, on r²SCAN+rVV10 structures that the learned potential PET-MAD searched, at 0 K with static nuclei. One-shot HSE06 is HSE06's energy and levels on r²SCAN+rVV10's orbitals, without self-consistency. It hasn't been checked against measurements. A search with twice the effort, from another seed, found a lower form, by over 0.02 J/m², in 3 of 34 films with an ending or moved ions that keep their phase. The largest gain was 0.09 J/m², or 8% of their mean surface energy. The records give the forms so found, but a film with no such start may have missed as much."], "members": [{"member": "n = 1", "note": "The bare film that its change counts from is only metastable, 0.44 J/m² over one that has left the phase, in r²SCAN+rVV10.", "r²SCAN+rVV10": -0.25}, {"member": "n = 2", "note": "It lies on another cut of the crystal than the one that breaks the fewest bonds, on which it ended higher or left its phase. Like films may lie on either cut, and a difference between them can be mainly due to that. The bare film that its change counts from lies on another cut of the crystal, so that change includes rearranging the film from one cut to the other. The bare film that its change counts from is only metastable, 0.44 J/m² over one that has left the phase, in r²SCAN+rVV10.", "r²SCAN+rVV10": 0.59}]}, {"quantity": "the polar shift in the film's middle, as a percentage of the crystal's", "methods_and_checks": ["Single points, in VASP unless another code is named, on r²SCAN+rVV10 structures that the learned potential PET-MAD searched, at 0 K with static nuclei. One-shot HSE06 is HSE06's energy and levels on r²SCAN+rVV10's orbitals, without self-consistency. It hasn't been checked against measurements. A search with twice the effort, from another seed, found a lower form, by over 0.02 J/m², in 3 of 34 films with an ending or moved ions that keep their phase. The largest gain was 0.09 J/m², or 8% of their mean surface energy. The records give the forms so found, but a film with no such start may have missed as much."], "members": [{"member": "n = 1", "note": "The bare film that its change counts from is only metastable, 0.44 J/m² over one that has left the phase, in r²SCAN+rVV10.", "r²SCAN+rVV10": 103.0}, {"member": "n = 2", "note": "It lies on another cut of the crystal than the one that breaks the fewest bonds, on which it ended higher or left its phase. Like films may lie on either cut, and a difference between them can be mainly due to that. The bare film that its change counts from lies on another cut of the crystal, so that change includes rearranging the film from one cut to the other. The bare film that its change counts from is only metastable, 0.44 J/m² over one that has left the phase, in r²SCAN+rVV10.", "r²SCAN+rVV10": 99.0}]}]}